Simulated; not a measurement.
{"formula": "C10H8Br2Cl2CuN2", "space_group": "P2_1/c", "property": "effective masses", "method": {"name": "r²SCAN+rVV10 without spin–orbit coupling or phonons, as the bare bands' conductivity masses, averaged over each edge's carriers at 300 K", "program": "The DFT code and BoltzTraP2 26.3.1"}, "notes": ["A carrier's mass is the harmonic mean over directions.", "The distance to the next band is the least at one k-point, among the states within 0.1 eV of the edge.", "The moments are held in their order, which a real crystal may have lost at 300 K. Another order, even of nearly the same energy, can halve or double a heavy mass.", "Values are capped at 50 mₑ. A heavier mass is only rough, and the interpolation's noise can make it far too light.", "The remaining notes are on the crystal's structure and ground state.", "r²SCAN binds monovalent Cu in halides too weakly against divalent Cu and the metal, by 0.3 to 0.5 eV for each Cu atom in our tests against measurement. So it makes the real CuCl, CuBr and CuI unstable, and halides with less Cu too stable.", "Without a U, the gap in r²SCAN+rVV10 of a compound with moments on an open d shell can be several times too narrow.", "r²SCAN+rVV10 can choose the wrong magnetic order, or give one to a crystal that really has none."], "caution": "Some of these results are doubtful; see the notes after them.", "structure": {"cell": {"a": 3.791, "b": 13.774, "c": 11.903, "beta": 90.66}, "sites": [["N", "4e", 0.0038, 0.1395, 0.9556], ["H", "4e", 0.009, 0.0912, 0.3652], ["H", "4e", 0.2177, 0.6077, 0.6985], ["H", "4e", 0.2256, 0.1823, 0.1068], ["H", "4e", 0.232, 0.7188, 0.2617], ["Cu", "2a", 0, 0, 0], ["C", "4e", 0.0072, 0.1667, 0.3909], ["C", "4e", 0.12, 0.6658, 0.6457], ["C", "4e", 0.1277, 0.2074, 0.0261], ["C", "4e", 0.134, 0.1956, 0.4954], ["C", "4e", 0.1248, 0.7381, 0.1801], ["Br", "4e", 0.3088, 0.104, 0.6004], ["Cl", "4e", 0.361, 0.5358, 0.3514]], "relaxed_in": "r²SCAN+rVV10", "starting_structure": "a measured one from the Crystallography Open Database"}, "values": {"electron_mass_mₑ": "over 50", "electron_masses_by_direction_mₑ": {"along b": "over 50", "along c": "over 50", "along a": "over 50"}, "electron_density_of_states_mass_mₑ": 17, "effective_density_of_conduction_states_at_300_K_per_cm3": 1.8e+21, "distance_to_the_next_conduction_band_of_its_spin_eV": 0.0, "hole_mass_mₑ": "over 50", "hole_masses_by_direction_mₑ": {"along a": 27, "along b": "over 50", "along c": "over 50"}, "hole_density_of_states_mass_mₑ": 15, "effective_density_of_valence_states_at_300_K_per_cm3": 1.4e+21, "distance_to_the_next_valence_band_of_its_spin_eV": 0.0}, "ground_state": {"method": "r²SCAN+rVV10", "program": "dft", "energy_above_hull_meV_per_atom": 294, "magnetic_order": "antiferromagnetic"}, "notes_on_the_results": {"notes": ["Electrons: 64 mₑ along b, 84 along c and 1300 along a, with a harmonic mean of 110. Their density-of-states mass, with all bands and valleys, is 17.1 mₑ. At the edge's own wavevector, the next band of its spin lies 0.03 eV higher. Among the states within 0.1 eV of the edge, that vertical distance falls to zero.", "Holes: 27.1 mₑ along a, 150 along b and 230 along c, with a harmonic mean of 63. Their density-of-states mass, with all bands and valleys, is 14.6 mₑ. At the edge's own wavevector, the next band of its spin lies 0.01 eV lower. Among the states within 0.1 eV of the edge, that vertical distance falls to zero.", "The gap of these bands, 1.55 eV, is well under HSE06's, 3.43, but HSE06 can overstate the gaps of such compounds, so either may be the nearer.", "The magnetic cell is twice as large as the crystal's primitive cell. That folds the bands, so the next band can be the same one, brought from another wavevector.", "The interpolation failed our checks on a uniform k-mesh of 54 points, so these masses are from one of 144, with any finer points near the band edges.", "A check of the slopes at some points suggests that the interpolation makes the electrons about 13% too heavy."], "on_the_method": {"known_error": "We have no test on magnets or on crystals of molecules or on bands as narrow as its electrons' and holes', whose masses depend strongly on the functional, and whose real carriers often hop as small polarons."}}, "run_times": {"this_property": ["r²SCAN+rVV10 single point with band energies, 13 runs (100 atoms, 32 k-points, spin-polarised): from 45 s (bands at 1 k-point) to 7.7 min (bands at 160 k-points) on 16 vCPUs, summing to 58 min.", "BoltzTraP2, band interpolation and Boltzmann transport, 2 runs (100 atoms, 12 bands): 2 s (20 irreducible k-points) and 3 s (129 irreducible k-points) on 4 vCPUs.", "Together these used 15 vCPU-hours."]}}